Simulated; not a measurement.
{"formula": "Rh4IrIn5", "space_group": "P4/mmm", "property": "band gap", "method": {"name": "HSE06, without phonons or spin–orbit coupling", "program": "dft", "known_error": "In our tests HSE06 closed several narrow gaps, of up to 0.3 eV, and an optical one of 0.75 eV. A zero can also be false where the real crystal has a lower symmetry."}, "values": {"band_gap_eV": 0.0, "band_gap_with_spin_orbit_eV": null}, "structure": {"cell": {"a": 3.134, "c": 16.8}, "sites": [["Rh", "2g", 0, 0, 0.2023], ["Rh", "2g", 0, 0, 0.4009], ["Ir", "1a", 0, 0, 0], ["In", "1d", 0.5, 0.5, 0.5], ["In", "2h", 0.5, 0.5, 0.1021], ["In", "2h", 0.5, 0.5, 0.3012]], "relaxed_in": "r²SCAN", "starting_structure": "a calculated one from the Alexandria database"}, "ground_state": {"method": "r²SCAN", "program": "dft", "energy_above_hull_meV_per_atom": 16, "band_gap_eV": 0.0, "band_gap_with_spin_orbit_eV": 0.0, "magnetic_order": "none"}, "notes_on_the_results": {"notes": ["HSE06 with spin–orbit coupling wasn't run, since so plain a metal would have no gap with it either."]}, "run_times": {"this_property": ["HSE06 single point with band energies (10 atoms, 98 k-points, bands at 12 k-points): 17 s on 16 vCPUs (AMD EPYC)."]}}